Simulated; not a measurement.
{"formula": "CaMn2O4", "space_group": "Pbcm", "property": "relaxed structure and ground state", "method": {"name": "LDA", "program": "dft", "in_general": "The crystal is relaxed with density functional theory in a plane-wave PAW code, using LDA, the local density approximation, with spin. DFT starts from a learned potential's guess (PET-MAD or PET-OMat) where that lies near the starting structure, and from the starting structure too where the guess goes far. A few collinear magnetic orders are tried wherever a moment survives, and the relaxation keeps the starting symmetry unless such an order lowers it. All this is at 0 K, for perfectly ordered crystals, without zero-point energy, spin–orbit coupling, a Hubbard U or long-range dispersion forces.", "caveats": ["Its PAW files were made for PBE, and in tests two programs' LDA formation energies typically differed by 0.01 eV per atom, and by 0.02 in oxides."]}, "values": {"volume_Å3_per_atom": 10.12, "density_g_per_cm3": 5.02, "formation_energy_eV_per_atom": -2.31, "band_gap_eV": 1.11, "least_direct_gap_eV": 1.11, "magnetic_order": "antiferromagnetic", "net_spin_moment_μB_per_formula_unit": 0.0, "largest_atomic_spin_moment_μB": 2.85}, "structure": {"cell": {"a": 3.105, "b": 9.608, "c": 9.498}, "sites": [["Ca", "4d", 0.1872, 0.1437, 0.25], ["Mn", "8e", 0.3002, 0.6163, 0.5674], ["O", "4c", 0.1088, 0.25, 0], ["O", "4d", 0.3016, 0.8175, 0.25], ["O", "8e", 0.2999, 0.5257, 0.1073]], "relaxed_in": "LDA", "starting_structure": "a measured one from the Crystallography Open Database", "before_relaxation": {"space_group": "Pbcm", "cell": {"a": 3.149, "b": 9.98, "c": 9.66}, "sites": [["Ca", "4d", 0.185, 0.15, 0.25], ["Mn", "8e", 0.292, 0.613, 0.567], ["O", "4c", 0.099, 0.25, 0], ["O", "4d", 0.31, 0.814, 0.25], ["O", "8e", 0.295, 0.5263, 0.1085]]}}, "measured": ["Measured at 280 K: a = 3.149 Å, b = 9.980 Å and c = 9.660 Å (Zouari et al., Journal of Alloys and Compounds, 2003; COD 9012372). The relaxed volume is 6.7% smaller. In the measured cell, the relaxed fractional coordinates put every atom within 0.07 Å of its measured place."], "notes_on_the_results": {"notes": ["Relaxed CaMn₂O₄: space group Pbcm, 28 atoms in the primitive cell, 10.12 Å³ per atom, 5.02 g/cm³", "Neighbours: Ca has 8 O at 2.26 to 2.60 Å [1 more O at 3.15 Å]. Mn has 6 O (4 at 1.85 to 1.92 and 2 at 2.33 to 2.34 Å) [MnO₆ octahedron, uneven bonds, angles 81 to 95°]. O1 has 4 Mn (2 at 1.92 and 2 at 2.33 Å, the nearest two 97° apart) and 2 Ca at 2.60 Å. O2 has 2 Mn at 1.85 Å (140° apart) and 2 Ca at 2.26 and 2.30 Å. O3 has 3 Mn (1 at 1.87, 1 at 1.88 and 1 at 2.34 Å, the nearest two 99° apart) and 2 Ca at 2.33 and 2.38 Å. The shortest Mn–Mn distance is 2.86 Å, Ca–Mn 3.06 Å and Ca–Ca 3.10 Å.", "Formation energy: −2.310 eV per atom, from fcc Ca (space group Fm-3m), α-Mn (space group I-43m) and O₂ molecules.", "Magnetism: antiferromagnetic, with no net moment. Spins are opposed in all of the Mn–Mn pairs at 2.86 Å and in all at 3.10 Å. The pairs that O bridges at over 140° are Mn–O–Mn at 4.23 Å (170°), all parallel. The moments within atomic spheres, whose radii are about 0.4 of each atom's shortest bond and so grow with it, are Mn ±2.85, O3 ±0.03 μB.", "This is the lowest state found from 39 collinear starts. On the structure relaxed from parallel spins, rougher runs with fewer k-points give the states these energies in meV per Mn, by the share of Mn–Mn pairs that are opposed: this order (all at 2.87 Å, all at 2.96 Å, all at 3.07 Å, all at 3.46 Å and none at 4.26 Å), −164; none at 2.87 Å, all at 2.96 Å, all at 3.07 Å, all at 3.46 Å and none at 4.26 Å, −138; all at 2.87 Å, all at 2.96 Å, all at 3.07 Å, none at 3.46 Å and none at 4.26 Å, −120; all at 2.87 Å, none at 2.96 Å, none at 3.07 Å, all at 3.46 Å and none at 4.26 Å, −114; all at 2.87 Å, all at 2.96 Å, none at 3.07 Å, all at 3.46 Å and all at 4.26 Å, −104; parallel, 0. With each relaxed and with the full k-points, this state lies 181 meV per Mn below parallel spins. The list leaves out further states, from −100 up. In the list, the states at −114 and 0 are metals.", "Band gap (LDA): 1.11 eV, direct. That is in the zone of the magnetic cell, which is twice as large as the crystal's primitive cell and folds its bands."]}, "run_times": {"this_calculation": ["The learned potential PET-OMat, first guess at the structure, which DFT may not use (28 atoms): 10 s on 4 vCPUs (AMD EPYC).", "LDA single point, 7 runs (28 atoms): from 13 s (90 k-points, light settings) to 41 s (90 k-points, spin-polarised, light settings) on 4 vCPUs (AMD EPYC), summing to 3.5 min.", "LDA single point, 36 runs (spin-polarised): from 10 s (56 atoms, 45 k-points, light settings) to 61 s (28 atoms, 90 k-points, light settings) on 16 vCPUs, summing to 17 min.", "LDA relaxation, 3 runs (spin-polarised): from 39 s (56 atoms, 45 k-points, 7 steps) to 70 s (28 atoms, 90 k-points, 9 steps) on 16 vCPUs, summing to 2.7 min.", "LDA single point with band energies, 2 runs (56 atoms, 72 k-points, spin-polarised): 46 s (bands at 11 k-points) and 2.1 min (bands at 54 k-points) on 16 vCPUs (Intel Xeon).", "Together these used 6.3 vCPU-hours."]}}